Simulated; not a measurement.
{"formula": "UNiAl", "space_group": "P-62m", "property": "electric field gradients and quadrupole couplings", "method": {"name": "r²SCAN", "program": "our DFT code", "known_error": "In our tests on 74 crystals, none a known magnet or with a U, 83 quadrupole couplings lay typically 10% from the measured ones, but small ones can be far off, and in four salts with nearly degenerate d orbitals Fe's Mössbauer splittings were mostly 1.6 to 3 times too large."}, "notes": ["The gradients are for atoms at rest. Vzz is the tensor's principal value of largest size. A coupling is the size of eQVzz/h, for the isotope's tabulated quadrupole moment Q (Stone, IAEA, INDC(NDS)-0833, 2021). A site's number counts its element's sites in the structure's order.", "Spin–orbit coupling is left out, which can move the gradients at and beside U. In our tests it moved some heavy elements' by next to nothing, and Bi's in Bi₂Se₃ by over half.", "The remaining notes are on the crystal's structure and ground state.", "A partly filled 5f shell has several states in r²SCAN, and a calculation can end in one that is up to 0.1 eV per atom above the lowest, with another gap and another ranking of the magnetic orders. In our tests, r²SCAN's volumes for metals with moments on uranium ran from 4% too small to 7% too large.", "DFT can miss strong correlation in the 5f bands of uranium, so the real states at the Fermi level may be quite different.", "r²SCAN can give a metal moments that are too large, or that the real one lacks, and can choose the wrong order."], "caution": "Some of these results are doubtful; see the notes after them.", "values": {"sites": {"U": {"Vzz_1e21_V_per_m2": null}, "Ni1": {"Vzz_1e21_V_per_m2": 0.46, "asymmetry": 0.43, "isotope": "61Ni", "quadrupole_coupling_size_MHz": 1.8, "highest_NQR_line_MHz": 0.926}, "Ni2": {"Vzz_1e21_V_per_m2": 6.9, "asymmetry": 0.08, "isotope": "61Ni", "quadrupole_coupling_size_MHz": 27.0, "highest_NQR_line_MHz": 13.5}, "Al": {"Vzz_1e21_V_per_m2": -0.53, "asymmetry": 0.78, "Vzz_axis": "along c", "isotope": "27Al", "quadrupole_coupling_size_MHz": 1.89, "highest_NQR_line_MHz": 0.517}}}, "structure": {"cell": {"a": 6.767, "c": 3.985}, "sites": [["U", "3f", 0.4289, 0, 0], ["Ni", "1a", 0, 0, 0], ["Ni", "2d", "1/3", "2/3", 0.5], ["Al", "3g", 0.7688, 0, 0.5]], "relaxed_in": "r²SCAN", "starting_structure": "a calculated one from the Materials Project"}, "ground_state": {"method": "r²SCAN", "program": "our DFT code", "energy_above_hull_meV_per_atom": 77, "magnetic_order": "antiferromagnetic"}, "notes_on_the_results": {"notes": ["In 10²¹ V/m², Vzz comes out as +27.6 (asymmetry 0.88) at U. That isn't given as a value, since the f shell may be partly filled, and this calculation can't be relied on for which of its orbitals are filled.", "By Löwdin's projections, Al's p orbital along the axis of Vzz holds 0.78 electrons, and the two across it 0.75 each on average. These counts move charge from anions to cations, so they compare only between sites with like neighbours, and to about 0.03 electron. In our tests an imbalance of under 0.2 electron followed the gradient poorly.", "The gradient at Ni1 and Ni2 is less sure than the known error says. In our repeats of gradients over 0.3 × 10²¹ V/m² that passed our other checks, our DFT code's and VASP's sizes differed by over a quarter at 17 of 48 sites of Ni and 12 of 44 of Ir, against 4% of all others.", "At Ni1 and Ni2, a coarser mesh of k-points may change the gradient by up to a quarter, or by 0.04 × 10²¹ V/m² where it is small.", "The gradients are those of the magnetic state, whose order, uneven filling of the orbitals or slight distortion can give a site a gradient or an asymmetry that the structure's symmetry forbids. Where it makes a site's atoms differ, the largest is given. Vzz runs from −0.53 to −0.47 at Al and from −26.7 to +27.6 at U. An NQR line leaves out the hyperfine field of that order, which would split it.", "Where the asymmetry is near 1, Vzz's sign and axis say little.", "The remaining notes are on the crystal's structure and ground state.", "The ground state's moments on uranium are the spins alone, without the orbital moments that spin–orbit coupling brings. The real moments on uranium, and their order, may be quite different, and in many such metals they vanish.", "In its magnetic order, a distortion strains the crystal by up to 0.2% and shifts atoms by up to 0.01 Å, which is averaged out in the structure that is given.", "Spin–orbit coupling takes the ground state's density of states at the Fermi level from 0.52 to 0.71 per eV per atom. So large a change may come from a sharp peak, and is then unreliable."]}, "run_times": {"this_property": ["Our DFT code, r²SCAN single point with electric field gradients, 2 runs (18 atoms, spin-polarised): 3.5 min (300 k-points) and 5.9 min (576 k-points) on 16 vCPUs (AMD EPYC).", "Our DFT code, r²SCAN single point (18 atoms, 512 k-points, spin-polarised): 6.8 min on 16 vCPUs (AMD EPYC).", "Together these used 4.3 vCPU-hours."]}}